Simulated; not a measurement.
{"formula": "InGaS3", "space_group": "P6_1", "property": "phonon spectrum", "method": {"name": "harmonic phonons by finite displacements in r²SCAN", "program": "The DFT code for the forces and phonopy 4.13 for the interpolation, with our own scripts for the force constants and sums", "known_error": "In our tests of r²SCAN on insulators without moments, the highest optical frequency at Γ, without any longitudinal shift, was typically 1.3% from the measured one (91 crystals) and the entropy at 298 K 1.2% (62), with nine in ten within about 6 and 4%, but one soft polar mode was 30% too low."}, "notes": ["The force constants are from frozen waves at 4 distinct wavevectors, on a superlattice that is at least 13 Å across.", "The LO–TO splitting is from Born charges and ε∞ found by perturbation theory with r²SCAN.", "The optical frequencies at Γ are without the shift of the longitudinal modes.", "The sums over the modes are given whether or not the crystal survives to each temperature, and leave out anharmonicity and thermal expansion.", "An instability between the calculated wavevectors could be missed, as could a weak one to a uniform strain.", "The Debye temperature is that of a Debye spectrum with the same mean frequency, and can lie far from the usual one, which rests on the sound waves.", "The dispersion's lines are in the reciprocal axes of the conventional cell, and run from Γ up to the wave that doubles the primitive cell. A point with * is interpolated, which is least sure for the lowest branches, and can make a real mode imaginary. At ζ = 0 the longitudinal modes have their shift for that direction.", "The remaining notes are on the crystal's structure and ground state.", "The gap in r²SCAN is typically 20 to 30% too narrow, by our tests."], "structure": {"cell": {"a": 6.777, "c": 18.056}, "sites": [["In", "6a", 0.003, 0.3323, 0], ["Ga", "6a", 0.0152, 0.3319, 0.6387], ["S", "6a", 0.0021, 0.7074, 0.011], ["S", "6a", 0.0295, 0.6596, 0.3523], ["S", "6a", 0.0399, 0.366, 0.1489]], "relaxed_in": "r²SCAN", "starting_structure": "a calculated one from the Materials Cloud three-dimensional crystals database, as copied in the data set Massive Atomic Diversity"}, "values": {"has_imaginary_modes": false, "highest_frequency_cm-1": 392, "optical_frequencies_at_gamma_cm-1": [39, 41, 41, 44, 54, 54, 55, 67, 67, 76, 76, 80, 86, 93, 98, 98, 102, 102, 104, 114, 116, 116, 116, 116, 120, 120, 123, 141, 141, 143, 143, 146, 152, 162, 180, 188, 188, 195, 206, 206, 211, 211, 224, 224, 235, 238, 249, 249, 251, 251, 257, 272, 274, 274, 277, 277, 277, 283, 286, 286, 288, 288, 293, 303, 310, 310, 310, 310, 310, 327, 331, 336, 336, 341, 341, 361, 362, 363, 363, 364, 364, 368, 374, 374, 376, 377, 377], "highest_longitudinal_frequency_at_gamma_cm-1": 392, "frequencies_at_zone_boundary_cm-1": {"A": [22, 22, 22, 22, 37, 37, 52, 52, 56, 56, 60, 60, 74, 74, 92, 92, 93, 93, 97, 97, 108, 108, 110, 110, 115, 115, 121, 121, 122, 122, 140, 140, 144, 144, 149, 149, 172, 172, 199, 199, 206, 206, 211, 211, 212, 212, 235, 235, 248, 248, 252, 252, 255, 255, 272, 272, 276, 276, 277, 277, 285, 285, 286, 286, 291, 291, 310, 310, 310, 310, 310, 310, 333, 333, 340, 340, 340, 340, 363, 363, 363, 363, 364, 364, 375, 375, 376, 376, 379, 379], "M": [43, 48, 49, 53, 54, 57, 59, 60, 62, 64, 72, 73, 77, 79, 81, 83, 87, 92, 96, 97, 99, 101, 105, 108, 109, 112, 118, 118, 122, 122, 134, 136, 141, 144, 148, 151, 174, 182, 184, 192, 193, 197, 199, 201, 204, 224, 227, 231, 244, 244, 249, 251, 256, 260, 264, 265, 277, 278, 281, 282, 283, 284, 285, 287, 295, 296, 307, 307, 307, 309, 314, 316, 331, 332, 339, 341, 349, 351, 359, 360, 364, 365, 368, 369, 372, 373, 377, 377, 387, 387], "L": [44, 44, 50, 50, 56, 56, 61, 61, 64, 64, 70, 70, 76, 76, 85, 85, 90, 90, 98, 98, 101, 101, 102, 102, 113, 113, 116, 116, 121, 121, 136, 136, 142, 142, 149, 149, 178, 178, 188, 188, 193, 193, 201, 201, 215, 215, 230, 230, 244, 244, 250, 250, 258, 258, 264, 264, 277, 277, 282, 282, 283, 283, 286, 286, 296, 296, 307, 307, 308, 308, 315, 315, 332, 332, 340, 340, 349, 349, 360, 360, 365, 365, 367, 367, 373, 373, 377, 377, 387, 387]}, "dispersion_cm-1": {"(ζ, 0, 0)": {"ζ = 0": [0, 0, 0, 39, 41, 41, 44, 54, 54, 55, 67, 67, 76, 76, 80, 86, 93, 98, 98, 102, 102, 104, 114, 116, 116, 116, 116, 120, 120, 123, 141, 143, 143, 145, 146, 152, 162, 180, 188, 188, 195, 206, 206, 211, 211, 224, 224, 235, 238, 249, 250, 251, 251, 257, 272, 274, 274, 277, 277, 281, 283, 286, 288, 288, 293, 299, 303, 310, 310, 310, 310, 313, 327, 331, 336, 336, 341, 358, 361, 362, 363, 364, 364, 368, 368, 374, 374, 376, 377, 392], "ζ = 1/4*": [27, 32, 42, 45, 48, 49, 51, 57, 62, 65, 67, 69, 76, 78, 85, 88, 89, 95, 95, 100, 101, 103, 105, 109, 111, 115, 117, 119, 121, 121, 136, 139, 141, 144, 146, 149, 167, 181, 187, 191, 194, 201, 203, 205, 206, 224, 225, 235, 238, 242, 244, 251, 254, 257, 271, 273, 275, 276, 278, 280, 283, 284, 289, 293, 294, 296, 305, 307, 309, 310, 312, 315, 330, 333, 334, 340, 347, 352, 360, 361, 363, 365, 366, 368, 372, 373, 376, 377, 384, 390], "ζ = 1/2": [43, 48, 49, 53, 54, 57, 59, 60, 62, 64, 72, 73, 77, 79, 81, 83, 87, 92, 96, 97, 99, 101, 105, 108, 109, 112, 118, 118, 122, 122, 134, 136, 141, 144, 148, 151, 174, 182, 184, 192, 193, 197, 199, 201, 204, 224, 227, 231, 244, 244, 249, 251, 256, 260, 264, 265, 277, 278, 281, 282, 283, 284, 285, 287, 295, 296, 307, 307, 307, 309, 314, 316, 331, 332, 339, 341, 349, 351, 359, 360, 364, 365, 368, 369, 372, 373, 377, 377, 387, 387]}, "(ζ, ζ, 0)": {"ζ = 0": [0, 0, 0, 39, 41, 41, 44, 54, 54, 55, 67, 67, 76, 76, 80, 86, 93, 98, 98, 102, 102, 104, 114, 116, 116, 116, 116, 120, 120, 123, 141, 143, 143, 145, 146, 152, 162, 180, 188, 188, 195, 206, 206, 211, 211, 224, 224, 235, 238, 249, 250, 251, 251, 257, 272, 274, 274, 277, 277, 281, 283, 286, 288, 288, 293, 299, 303, 310, 310, 310, 310, 313, 327, 331, 336, 336, 341, 358, 361, 362, 363, 364, 364, 368, 368, 374, 374, 376, 377, 392], "ζ = 1/3*": [43, 48, 48, 49, 55, 55, 60, 62, 62, 63, 69, 69, 77, 80, 80, 86, 86, 89, 95, 96, 96, 101, 104, 104, 112, 112, 113, 123, 124, 124, 131, 139, 139, 148, 148, 152, 176, 185, 185, 186, 194, 194, 201, 201, 204, 226, 226, 232, 250, 251, 251, 253, 253, 259, 263, 268, 268, 277, 277, 281, 283, 286, 286, 290, 290, 293, 306, 309, 309, 313, 313, 313, 334, 337, 337, 345, 345, 349, 358, 362, 362, 367, 368, 368, 372, 372, 375, 382, 382, 385], "ζ = 1/2": [43, 48, 49, 53, 54, 57, 59, 60, 62, 64, 72, 73, 77, 79, 81, 83, 87, 92, 96, 97, 99, 101, 105, 108, 109, 112, 118, 118, 122, 122, 134, 136, 141, 144, 148, 151, 174, 182, 184, 192, 193, 197, 199, 201, 204, 224, 227, 231, 244, 244, 249, 251, 256, 260, 264, 265, 277, 278, 281, 282, 283, 284, 285, 287, 295, 296, 307, 307, 307, 309, 314, 316, 331, 332, 339, 341, 349, 351, 359, 360, 364, 365, 368, 369, 372, 373, 377, 377, 387, 387]}, "(0, 0, ζ)": {"ζ = 0": [0, 0, 0, 39, 41, 41, 44, 54, 54, 55, 67, 67, 76, 76, 80, 88, 93, 98, 98, 102, 102, 105, 114, 116, 116, 116, 116, 120, 120, 123, 141, 141, 143, 143, 146, 152, 164, 188, 188, 195, 206, 206, 211, 211, 212, 224, 224, 238, 249, 249, 251, 251, 254, 257, 272, 274, 274, 277, 277, 277, 284, 286, 286, 288, 288, 293, 310, 310, 310, 310, 310, 310, 331, 336, 336, 339, 341, 341, 362, 363, 363, 364, 364, 365, 374, 374, 376, 377, 377, 380], "ζ = 1/4*": [11, 11, 19, 32, 33, 47, 48, 50, 54, 57, 63, 65, 70, 78, 86, 89, 95, 96, 97, 98, 106, 106, 112, 113, 114, 117, 119, 120, 122, 122, 140, 141, 143, 146, 146, 151, 166, 179, 196, 197, 203, 208, 211, 211, 212, 217, 230, 237, 248, 249, 250, 253, 254, 257, 272, 273, 275, 276, 277, 277, 285, 285, 286, 287, 289, 293, 310, 310, 310, 310, 310, 310, 332, 335, 338, 339, 340, 341, 362, 363, 363, 363, 364, 364, 374, 375, 376, 376, 378, 379], "ζ = 1/2": [22, 22, 22, 22, 37, 37, 52, 52, 56, 56, 60, 60, 74, 74, 92, 92, 93, 93, 97, 97, 108, 108, 110, 110, 115, 115, 121, 121, 122, 122, 140, 140, 144, 144, 149, 149, 172, 172, 199, 199, 206, 206, 211, 211, 212, 212, 235, 235, 248, 248, 252, 252, 255, 255, 272, 272, 276, 276, 277, 277, 285, 285, 286, 286, 291, 291, 310, 310, 310, 310, 310, 310, 333, 333, 340, 340, 340, 340, 363, 363, 363, 363, 364, 364, 375, 375, 376, 376, 379, 379]}}, "density_of_states": {"bin_width_cm-1": 20, "percent_of_modes": [0, 1, 7, 7, 7, 8, 5, 5, 2, 5, 4, 3, 6, 6, 8, 7, 4, 4, 10, 2]}, "mean_frequency_cm-1": 211, "mean_frequency_by_element_cm-1": {"In": 118, "Ga": 182, "S": 251}, "debye_temperature_of_the_mean_frequency_K": 404, "widest_gap_cm-1": 11, "branch_groups": [{"branches": 30, "range_cm-1": [0, 124], "kinetic_energy_percent": {"In": 43, "Ga": 30, "S": 27}}, {"branches": 6, "range_cm-1": [131, 152], "kinetic_energy_percent": {"Ga": 38, "S": 35, "In": 27}}, {"branches": 36, "range_cm-1": [162, 316], "kinetic_energy_percent": {"S": 81}}, {"branches": 18, "range_cm-1": [327, 392], "kinetic_energy_percent": {"S": 80, "Ga": 19}}], "zero_point_energy_meV_per_atom": 39.2, "vibrational_free_energy_meV_per_atom": {"50 K": 39, "100 K": 35, "200 K": 18, "298 K": -9, "600 K": -132, "1000 K": -355}, "vibrational_entropy_J_per_K_mol_atoms": {"50 K": 3.7, "100 K": 10.3, "200 K": 21.9, "298 K": 30.4, "600 K": 46.9, "1000 K": 59.4}, "isochoric_heat_capacity_J_per_K_mol_atoms": {"50 K": 6.3, "100 K": 13.0, "200 K": 20.1, "298 K": 22.5, "600 K": 24.3, "1000 K": 24.7}, "isochoric_specific_heat_at_298_K_J_per_g_K": 0.4, "mean_on_site_force_constant_N_per_m": {"In": 138, "Ga": 188, "S": 136}, "rms_displacement_along_one_axis_at_298_K_Å": {"In": 0.115, "Ga": 0.109, "S": 0.111}, "rms_displacement_along_one_axis_at_0_K_Å": {"In": 0.042, "Ga": 0.045, "S": 0.053}, "rms_displacement_by_axis_at_298_K_Å": {"In": {"c": 0.118, "perpendicular to c": 0.114}, "Ga": {"c": 0.105, "perpendicular to c": 0.11}, "S": {"c": 0.109, "perpendicular to c": 0.112}}}, "ground_state": {"method": "r²SCAN", "program": "dft", "energy_above_hull_meV_per_atom": 0, "magnetic_order": "none"}, "notes_on_the_results": {"notes": ["The zone's boundary is listed only where a wave doubles the cell. The softest mode there has 41% of its kinetic energy on In, 35% on S and 24% on Ga, and moves the atoms mostly perpendicular to c."]}, "run_times": {"this_property": ["r²SCAN single point (30 atoms, 32 k-points): 35 s on 4 vCPUs (AMD EPYC).", "r²SCAN single point, 137 runs: from 17 s (30 atoms, 32 k-points) to 49 s (60 atoms, 16 k-points) on 16 vCPUs, summing to 77 min.", "r²SCAN DFPT permittivity and Born charges with their ground state (30 atoms, 32 k-points, further k-points of its own for the field's response): 2.6 min on 4 vCPUs (Intel Xeon 6975P-C).", "phonopy, phonon spectrum and thermal properties from given force constants (30 atoms): 9 s on 4 vCPUs (Intel Xeon).", "phonopy, phonon density of states from given force constants (30 atoms): 2 s on 4 vCPUs (Intel Xeon).", "phonopy, phonon dispersion from given force constants (30 atoms): 2 s on 4 vCPUs (Intel Xeon).", "Together these used 21 vCPU-hours."]}}